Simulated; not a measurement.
{"series": "the passivants of one O vacancy (at O233, a vacancy of O) in a stack of orthorhombic HfO₂(100) on amorphous SiO₂, by the passivant", "what_changes": "the passivant", "about": "These values are gathered from the members' own records, and the series may have further members that aren't given here. A pair of members is compared in the methods that have both. The methods disagree on it if two put it in opposite orders, each by more than any stated margin, and it's otherwise too close to tell if one is within that margin. Signs are counted likewise. A percentage is null where the mean size is within the margin. Agreement between methods doesn't show that they're right.", "quantities": [{"quantity": "the binding energy against the free atoms or radicals, in eV, with the Fermi level at mid-gap in orthorhombic HfO₂", "methods_and_checks": ["Plane-wave PAW DFT, with waves that fade out about a cutoff of 510 eV and end at 561, the one k-point (¼, ¼, ¼) and 0.01 eV of Gaussian smearing. The meta-GGA r²SCAN and the screened hybrid HSE06 each relaxed all the atoms, at a fixed lattice. The learned potential PET-MAD proposed the forms. Each defect is in its lowest held charge, and a group such as OH is whole unless a note says otherwise. A layer's band edges are calculated apart, in the same functional on a k-mesh, and lined up by the potential at its inner atoms. They are the bulk material's, and lack a thin layer's confinement, though a monolayer's are those of the lone sheet. A crystal's have r²SCAN's shift from spin–orbit coupling, which nothing else has, and a glass's lie in the tails of its bands. Against 10 measured activation energies of H₂'s reaction with dangling bonds and of the H's loss, with zero-point terms, HSE06 was 0.35 eV off on average (16% of their size). That missed our marks, but beat predicting no change between like cases. The others' mean misses were: HISS 0.36 eV (17%), r²SCAN 0.39 eV (18%). At the Si and Ge of a channel, its barriers counted from H₂ in the gas were on average 0.33 eV too low (21%), and its energies to free an H atom 0.48 eV too high (18%). Some of the measured barriers count from H₂ dissolved in the oxide, which could move that first error by 0.1 eV (6%) either way. Those are all in Si, SiGe, SiC or SiO₂, and no other material's, passivant's or step's energy was checked. r²SCAN's anharmonic X–H stretches were on average 2.6% from 12 measured ones, some of them on free surfaces. That failed our check, as it did no better between like cases than predicting no change. Against 10 measured levels of dangling bonds at Si and SiC under SiO₂, HSE06 was 0.58 eV off on average (28% of the gap). That failed our check, as it did no better between like cases than predicting no change. On Si its +1/0 levels were on average 0.31 eV too low (28%), and its 0/−1 levels 0.13 eV too high (12%). On SiC those of a C adatom over a second-layer C, which may not be the measured centre, were 2.01 eV too high (62%). Against 46 measured levels of main-group defects in bulk crystals, placed in the middle of such stacks' channels, HSE06 gave a value for 43, and was 0.13 eV off on average (7% of the gap). That missed our marks, but beat predicting no change between like cases. Against 24 measured levels of transition metals placed likewise, HSE06 was 0.18 eV off on average (13% of the gap). That passed our check. Against 9 measured levels in insulators, which are less surely assigned, HSE06 gave a value for 7, and was 0.54 eV off on average (8% of the insulator's calculated gap), mostly too low. That missed our marks, but beat predicting no change between like cases. Against 36 measured valence offsets at insulators, HSE06 was 0.73 eV off on average (36% of their size), mostly too low. That missed our marks, but beat predicting no change between like cases. HSE06's isotropic hyperfine couplings were a median of 22% from 9 measured ones. That missed our marks, but beat predicting no change between like cases. For orthorhombic HfO₂(100) on amorphous SiO₂, the HSE06 barrier for holes from orthorhombic HfO₂ into amorphous SiO₂, as a mean over its interfaces, is 0.52 eV (52%) under the median of 2 laboratories' measurements."], "members": [{"member": "2 F", "note": "At mid-gap HSE06 has the charge +2 when bare, and 0 with the passivant. Bare: In HSE06 these atoms have left their sites in the clean stack, by up to 1.6 Å: in charge +1, Si169. The energies and levels of such a charge include that rearrangement. With the passivant: In HSE06's charge +2 the stack's own anions have bonded to each other (O98–O243), which takes two holes. A level that makes such a bond may be the stack's own, and the search reaches it beside only some defects.", "HSE06": 8.84, "HISS": 8.76, "r²SCAN": 9.94}, {"member": "2 H", "note": "At mid-gap HSE06 has the charge +2 when bare, and +2 with the passivant. In HSE06's charge +4 the passivant has left the vacancy's neighbours, and bonds only to O225 and O135. That charge's energies and levels are those of the open vacancy with the passivant beside it. In HSE06's charge +3 the passivant has left the vacancy's neighbours, and bonds only to O225 and O135. That charge's energies and levels are those of the open vacancy with the passivant beside it. This site's other passivants may count from the higher form, so their energies needn't compare with these. Bare: In HSE06 these atoms have left their sites in the clean stack, by up to 1.6 Å: in charge +1, Si169. The energies and levels of such a charge include that rearrangement. Bare: In HSE06's charge +2 the stack has rebonded well beyond the defect, and an atom over 5 Å away has moved by over 1 Å. Its energy and levels include that rearrangement. With the passivant: In charge +3 the atoms ended in different forms in HSE06 and r²SCAN, so part of their difference is one of structure. With the passivant: In HSE06's charge +4 and +3 the stack has rebonded well beyond the defect, and an atom over 5 Å away has moved by over 1 Å. Its energy and levels include that rearrangement."}, {"member": "Cl", "note": "At mid-gap HSE06 has the charge +2 when bare, and +1 with the passivant. In HSE06's charge +3 the passivant has left the vacancy's neighbours, and bonds only to O243. That charge's energies and levels are those of the open vacancy with the passivant beside it. Bare: In HSE06 these atoms have left their sites in the clean stack, by up to 1.6 Å: in charge +1, Si169. The energies and levels of such a charge include that rearrangement. With the passivant: In HSE06 these atoms have left their sites in the clean stack, by up to 2.1 Å: in charge +2, +1 and 0, Si169; in charge −1, Si169, O213 and O254. The energies and levels of such a charge include that rearrangement.", "HSE06": 2.28, "HISS": 2.27, "r²SCAN": 2.75}, {"member": "F", "note": "At mid-gap HSE06 has the charge +2 when bare, and +1 with the passivant. Bare: In HSE06 these atoms have left their sites in the clean stack, by up to 1.6 Å: in charge +1, Si169. The energies and levels of such a charge include that rearrangement.", "HSE06": 5.28, "HISS": 5.31, "r²SCAN": 5.8}, {"member": "H", "note": "At mid-gap HSE06 has the charge +2 when bare, and +3 with the passivant. In HSE06's charge +3 the passivant has left the vacancy's neighbours, and bonds only to O243. That charge's energies and levels are those of the open vacancy with the passivant beside it. In HSE06's charge +2 the passivant has left the vacancy's neighbours, and bonds only to O225. That charge's energies and levels are those of the open vacancy with the passivant beside it. In HSE06's charge 0 the passivant has left the vacancy's neighbours, and bonds only to O135. That charge's energies and levels are those of the open vacancy with the passivant beside it. Bare: In HSE06 these atoms have left their sites in the clean stack, by up to 1.6 Å: in charge +1, Si169. The energies and levels of such a charge include that rearrangement. With the passivant: In HSE06 these atoms have left their sites in the clean stack, by up to 2.0 Å: in charge −1, H262. The energies and levels of such a charge include that rearrangement.", "HSE06": 2.82, "HISS": 3.08}, {"member": "N", "note": "At mid-gap HSE06 has the charge +2 when bare, and −1 with the passivant. In HSE06's charge +5, +4 and +3 the passivated vacancy has moved or spread, by the test that the bare one has. Such a charge's energies and levels include that rearrangement. Bare: In HSE06 these atoms have left their sites in the clean stack, by up to 1.6 Å: in charge +1, Si169. The energies and levels of such a charge include that rearrangement. With the passivant: In HSE06 these atoms have left their sites in the clean stack, by up to 2.6 Å: in charge +5 and +4, Si177, O225 and O244; in charge +3, +2 and +1, O225. The energies and levels of such a charge include that rearrangement. ", "HSE06": 4.41, "HISS": 3.8}, {"member": "NH", "note": "At mid-gap HSE06 has the charge +2 when bare, and 0 with the passivant. In HSE06's charge +6 the group has come apart, as H263 has left it. In HSE06's charge +6 the passivant has left the vacancy's neighbours, and bonds only to O225. The vacancy has itself moved or spread, so that charge's energies and levels include a rearrangement, which the bare defect's may lack. In HSE06's charge +5 the group has come apart, as H263 has left it. In HSE06's charge +5 the passivant has left the vacancy's neighbours, and bonds only to O225. The vacancy has itself moved or spread, so that charge's energies and levels include a rearrangement, which the bare defect's may lack. In HSE06's charge +4 the group has come apart, as H263 has left it. Bare: In HSE06 these atoms have left their sites in the clean stack, by up to 1.6 Å: in charge +1, Si169. The energies and levels of such a charge include that rearrangement. With the passivant: In HSE06 these atoms have left their sites in the clean stack, by up to 3.0 Å: in charge +6 and +5, O225 and O243; in charge +4, +3 and +2, O225. The energies and levels of such a charge include that rearrangement. With the passivant: In charge +6 the atoms ended in different forms in HSE06 and r²SCAN, so part of their difference is one of structure. ", "HSE06": 4.74, "HISS": 4.51, "r²SCAN": 5.38}]}, {"quantity": "the energy that passivation takes up, in eV, with atoms exchanged with their elements and the Fermi level at mid-gap in orthorhombic HfO₂", "methods_and_checks": ["Plane-wave PAW DFT, with waves that fade out about a cutoff of 510 eV and end at 561, the one k-point (¼, ¼, ¼) and 0.01 eV of Gaussian smearing. The meta-GGA r²SCAN and the screened hybrid HSE06 each relaxed all the atoms, at a fixed lattice. The learned potential PET-MAD proposed the forms. Each defect is in its lowest held charge, and a group such as OH is whole unless a note says otherwise. A layer's band edges are calculated apart, in the same functional on a k-mesh, and lined up by the potential at its inner atoms. They are the bulk material's, and lack a thin layer's confinement, though a monolayer's are those of the lone sheet. A crystal's have r²SCAN's shift from spin–orbit coupling, which nothing else has, and a glass's lie in the tails of its bands. Against 10 measured activation energies of H₂'s reaction with dangling bonds and of the H's loss, with zero-point terms, HSE06 was 0.35 eV off on average (16% of their size). That missed our marks, but beat predicting no change between like cases. The others' mean misses were: HISS 0.36 eV (17%), r²SCAN 0.39 eV (18%). At the Si and Ge of a channel, its barriers counted from H₂ in the gas were on average 0.33 eV too low (21%), and its energies to free an H atom 0.48 eV too high (18%). Some of the measured barriers count from H₂ dissolved in the oxide, which could move that first error by 0.1 eV (6%) either way. Those are all in Si, SiGe, SiC or SiO₂, and no other material's, passivant's or step's energy was checked. r²SCAN's anharmonic X–H stretches were on average 2.6% from 12 measured ones, some of them on free surfaces. That failed our check, as it did no better between like cases than predicting no change. Against 10 measured levels of dangling bonds at Si and SiC under SiO₂, HSE06 was 0.58 eV off on average (28% of the gap). That failed our check, as it did no better between like cases than predicting no change. On Si its +1/0 levels were on average 0.31 eV too low (28%), and its 0/−1 levels 0.13 eV too high (12%). On SiC those of a C adatom over a second-layer C, which may not be the measured centre, were 2.01 eV too high (62%). Against 46 measured levels of main-group defects in bulk crystals, placed in the middle of such stacks' channels, HSE06 gave a value for 43, and was 0.13 eV off on average (7% of the gap). That missed our marks, but beat predicting no change between like cases. Against 24 measured levels of transition metals placed likewise, HSE06 was 0.18 eV off on average (13% of the gap). That passed our check. Against 9 measured levels in insulators, which are less surely assigned, HSE06 gave a value for 7, and was 0.54 eV off on average (8% of the insulator's calculated gap), mostly too low. That missed our marks, but beat predicting no change between like cases. Against 36 measured valence offsets at insulators, HSE06 was 0.73 eV off on average (36% of their size), mostly too low. That missed our marks, but beat predicting no change between like cases. HSE06's isotropic hyperfine couplings were a median of 22% from 9 measured ones. That missed our marks, but beat predicting no change between like cases. For orthorhombic HfO₂(100) on amorphous SiO₂, the HSE06 barrier for holes from orthorhombic HfO₂ into amorphous SiO₂, as a mean over its interfaces, is 0.52 eV (52%) under the median of 2 laboratories' measurements."], "members": [{"member": "2 F", "note": "At mid-gap HSE06 has the charge +2 when bare, and 0 with the passivant. Bare: In HSE06 these atoms have left their sites in the clean stack, by up to 1.6 Å: in charge +1, Si169. The energies and levels of such a charge include that rearrangement. With the passivant: In HSE06's charge +2 the stack's own anions have bonded to each other (O98–O243), which takes two holes. A level that makes such a bond may be the stack's own, and the search reaches it beside only some defects.", "HSE06": -7.29, "HISS": -7.46, "r²SCAN": -8.22}, {"member": "2 H", "note": "At mid-gap HSE06 has the charge +2 when bare, and +2 with the passivant. In HSE06's charge +4 the passivant has left the vacancy's neighbours, and bonds only to O225 and O135. That charge's energies and levels are those of the open vacancy with the passivant beside it. In HSE06's charge +3 the passivant has left the vacancy's neighbours, and bonds only to O225 and O135. That charge's energies and levels are those of the open vacancy with the passivant beside it. This site's other passivants may count from the higher form, so their energies needn't compare with these. Bare: In HSE06 these atoms have left their sites in the clean stack, by up to 1.6 Å: in charge +1, Si169. The energies and levels of such a charge include that rearrangement. Bare: In HSE06's charge +2 the stack has rebonded well beyond the defect, and an atom over 5 Å away has moved by over 1 Å. Its energy and levels include that rearrangement. With the passivant: In charge +3 the atoms ended in different forms in HSE06 and r²SCAN, so part of their difference is one of structure. With the passivant: In HSE06's charge +4 and +3 the stack has rebonded well beyond the defect, and an atom over 5 Å away has moved by over 1 Å. Its energy and levels include that rearrangement.", "HSE06": -0.4}, {"member": "2 La in place of 2 Hf beside it", "note": "At mid-gap HSE06 has the charge +2 when bare, and 0 with the passivant. Bare: In HSE06 these atoms have left their sites in the clean stack, by up to 1.6 Å: in charge +1, Si169. The energies and levels of such a charge include that rearrangement. With the passivant: In HSE06's charge +2 the stack's own anions have bonded to each other (O98–O243), which takes two holes. A level that makes such a bond may be the stack's own, and the search reaches it beside only some defects.", "HSE06": 1.04, "HISS": 1.59}, {"member": "2 N in place of 2 O beside it", "note": "At mid-gap HSE06 has the charge +2 when bare, and 0 with the passivant. Bare: In HSE06 these atoms have left their sites in the clean stack, by up to 1.6 Å: in charge +1, Si169. The energies and levels of such a charge include that rearrangement. With the passivant: In HSE06 the search found a lower electronic state for charge +4, whose energy is given without a relaxation of its own. With the passivant: In r²SCAN the search found a lower electronic state for charge +4, whose energy is given without a relaxation of its own. With the passivant: In HSE06's charge +1, 0 and −1 a neighbouring N has moved into the vacant site and left its own, which makes another defect. So a level between such a charge and another joins two different defects. With the passivant: In HSE06 these atoms have left their sites in the clean stack, by up to 2.5 Å: in charge +4, +3, +2, +1, 0 and −1, N263. The energies and levels of such a charge include that rearrangement. ", "HSE06": 5.42, "HISS": 5.89, "r²SCAN": 5.0}, {"member": "Cl", "note": "At mid-gap HSE06 has the charge +2 when bare, and +1 with the passivant. In HSE06's charge +3 the passivant has left the vacancy's neighbours, and bonds only to O243. That charge's energies and levels are those of the open vacancy with the passivant beside it. Bare: In HSE06 these atoms have left their sites in the clean stack, by up to 1.6 Å: in charge +1, Si169. The energies and levels of such a charge include that rearrangement. With the passivant: In HSE06 these atoms have left their sites in the clean stack, by up to 2.1 Å: in charge +2, +1 and 0, Si169; in charge −1, Si169, O213 and O254. The energies and levels of such a charge include that rearrangement.", "HSE06": -0.98, "HISS": -1.07, "r²SCAN": -1.45}, {"member": "F", "note": "At mid-gap HSE06 has the charge +2 when bare, and +1 with the passivant. Bare: In HSE06 these atoms have left their sites in the clean stack, by up to 1.6 Å: in charge +1, Si169. The energies and levels of such a charge include that rearrangement.", "HSE06": -4.51, "HISS": -4.66, "r²SCAN": -4.94}, {"member": "H", "note": "At mid-gap HSE06 has the charge +2 when bare, and +3 with the passivant. In HSE06's charge +3 the passivant has left the vacancy's neighbours, and bonds only to O243. That charge's energies and levels are those of the open vacancy with the passivant beside it. In HSE06's charge +2 the passivant has left the vacancy's neighbours, and bonds only to O225. That charge's energies and levels are those of the open vacancy with the passivant beside it. In HSE06's charge 0 the passivant has left the vacancy's neighbours, and bonds only to O135. That charge's energies and levels are those of the open vacancy with the passivant beside it. Bare: In HSE06 these atoms have left their sites in the clean stack, by up to 1.6 Å: in charge +1, Si169. The energies and levels of such a charge include that rearrangement. With the passivant: In HSE06 these atoms have left their sites in the clean stack, by up to 2.0 Å: in charge −1, H262. The energies and levels of such a charge include that rearrangement."}, {"member": "N", "note": "At mid-gap HSE06 has the charge +2 when bare, and −1 with the passivant. In HSE06's charge +5, +4 and +3 the passivated vacancy has moved or spread, by the test that the bare one has. Such a charge's energies and levels include that rearrangement. Bare: In HSE06 these atoms have left their sites in the clean stack, by up to 1.6 Å: in charge +1, Si169. The energies and levels of such a charge include that rearrangement. With the passivant: In HSE06 these atoms have left their sites in the clean stack, by up to 2.6 Å: in charge +5 and +4, Si177, O225 and O244; in charge +3, +2 and +1, O225. The energies and levels of such a charge include that rearrangement. ", "HSE06": 0.49, "HISS": 0.89}, {"member": "NH", "note": "At mid-gap HSE06 has the charge +2 when bare, and 0 with the passivant. In HSE06's charge +6 the group has come apart, as H263 has left it. In HSE06's charge +6 the passivant has left the vacancy's neighbours, and bonds only to O225. The vacancy has itself moved or spread, so that charge's energies and levels include a rearrangement, which the bare defect's may lack. In HSE06's charge +5 the group has come apart, as H263 has left it. In HSE06's charge +5 the passivant has left the vacancy's neighbours, and bonds only to O225. The vacancy has itself moved or spread, so that charge's energies and levels include a rearrangement, which the bare defect's may lack. In HSE06's charge +4 the group has come apart, as H263 has left it. Bare: In HSE06 these atoms have left their sites in the clean stack, by up to 1.6 Å: in charge +1, Si169. The energies and levels of such a charge include that rearrangement. With the passivant: In HSE06 these atoms have left their sites in the clean stack, by up to 3.0 Å: in charge +6 and +5, O225 and O243; in charge +4, +3 and +2, O225. The energies and levels of such a charge include that rearrangement. With the passivant: In charge +6 the atoms ended in different forms in HSE06 and r²SCAN, so part of their difference is one of structure. ", "HSE06": -1.27, "HISS": -1.2, "r²SCAN": -1.92}]}, {"quantity": "the level +2/+1 with the passivant, in eV over the valence edge of orthorhombic HfO₂", "methods_and_checks": ["Plane-wave PAW DFT, with waves that fade out about a cutoff of 510 eV and end at 561, the one k-point (¼, ¼, ¼) and 0.01 eV of Gaussian smearing. The meta-GGA r²SCAN and the screened hybrid HSE06 each relaxed all the atoms, at a fixed lattice. The learned potential PET-MAD proposed the forms. Each defect is in its lowest held charge, and a group such as OH is whole unless a note says otherwise. A layer's band edges are calculated apart, in the same functional on a k-mesh, and lined up by the potential at its inner atoms. They are the bulk material's, and lack a thin layer's confinement, though a monolayer's are those of the lone sheet. A crystal's have r²SCAN's shift from spin–orbit coupling, which nothing else has, and a glass's lie in the tails of its bands. Against 10 measured activation energies of H₂'s reaction with dangling bonds and of the H's loss, with zero-point terms, HSE06 was 0.35 eV off on average (16% of their size). That missed our marks, but beat predicting no change between like cases. The others' mean misses were: HISS 0.36 eV (17%), r²SCAN 0.39 eV (18%). At the Si and Ge of a channel, its barriers counted from H₂ in the gas were on average 0.33 eV too low (21%), and its energies to free an H atom 0.48 eV too high (18%). Some of the measured barriers count from H₂ dissolved in the oxide, which could move that first error by 0.1 eV (6%) either way. Those are all in Si, SiGe, SiC or SiO₂, and no other material's, passivant's or step's energy was checked. r²SCAN's anharmonic X–H stretches were on average 2.6% from 12 measured ones, some of them on free surfaces. That failed our check, as it did no better between like cases than predicting no change. Against 10 measured levels of dangling bonds at Si and SiC under SiO₂, HSE06 was 0.58 eV off on average (28% of the gap). That failed our check, as it did no better between like cases than predicting no change. On Si its +1/0 levels were on average 0.31 eV too low (28%), and its 0/−1 levels 0.13 eV too high (12%). On SiC those of a C adatom over a second-layer C, which may not be the measured centre, were 2.01 eV too high (62%). Against 46 measured levels of main-group defects in bulk crystals, placed in the middle of such stacks' channels, HSE06 gave a value for 43, and was 0.13 eV off on average (7% of the gap). That missed our marks, but beat predicting no change between like cases. Against 24 measured levels of transition metals placed likewise, HSE06 was 0.18 eV off on average (13% of the gap). That passed our check. Against 9 measured levels in insulators, which are less surely assigned, HSE06 gave a value for 7, and was 0.54 eV off on average (8% of the insulator's calculated gap), mostly too low. That missed our marks, but beat predicting no change between like cases. Against 36 measured valence offsets at insulators, HSE06 was 0.73 eV off on average (36% of their size), mostly too low. That missed our marks, but beat predicting no change between like cases. HSE06's isotropic hyperfine couplings were a median of 22% from 9 measured ones. That missed our marks, but beat predicting no change between like cases. For orthorhombic HfO₂(100) on amorphous SiO₂, the HSE06 barrier for holes from orthorhombic HfO₂ into amorphous SiO₂, as a mean over its interfaces, is 0.52 eV (52%) under the median of 2 laboratories' measurements."], "members": [{"member": "2 F", "note": "In HSE06 these two charges are never the lowest together. Bare: In HSE06 these atoms have left their sites in the clean stack, by up to 1.6 Å: in charge +1, Si169. The energies and levels of such a charge include that rearrangement. With the passivant: In HSE06's charge +2 the stack's own anions have bonded to each other (O98–O243), which takes two holes. A level that makes such a bond may be the stack's own, and the search reaches it beside only some defects.", "HSE06": 1.76, "HISS": 2.35, "TASK": 0.67, "r²SCAN": 0.73}, {"member": "2 H", "note": "In HSE06 these two charges are never the lowest together. In HSE06's charge +4 the passivant has left the vacancy's neighbours, and bonds only to O225 and O135. That charge's energies and levels are those of the open vacancy with the passivant beside it. In HSE06's charge +3 the passivant has left the vacancy's neighbours, and bonds only to O225 and O135. That charge's energies and levels are those of the open vacancy with the passivant beside it. This site's other passivants may count from the higher form, so their energies needn't compare with these. Bare: In HSE06 these atoms have left their sites in the clean stack, by up to 1.6 Å: in charge +1, Si169. The energies and levels of such a charge include that rearrangement. Bare: In HSE06's charge +2 the stack has rebonded well beyond the defect, and an atom over 5 Å away has moved by over 1 Å. Its energy and levels include that rearrangement. With the passivant: In charge +3 the atoms ended in different forms in HSE06 and r²SCAN, so part of their difference is one of structure. With the passivant: In HSE06's charge +4 and +3 the stack has rebonded well beyond the defect, and an atom over 5 Å away has moved by over 1 Å. Its energy and levels include that rearrangement.", "HISS": 5.54, "TASK": 4.98, "r²SCAN": 3.91}, {"member": "2 La in place of 2 Hf beside it", "note": "In HSE06 these two charges are never the lowest together. Bare: In HSE06 these atoms have left their sites in the clean stack, by up to 1.6 Å: in charge +1, Si169. The energies and levels of such a charge include that rearrangement. With the passivant: In HSE06's charge +2 the stack's own anions have bonded to each other (O98–O243), which takes two holes. A level that makes such a bond may be the stack's own, and the search reaches it beside only some defects.", "HSE06": 1.58, "HISS": 2.05, "TASK": 0.49}, {"member": "2 N in place of 2 O beside it", "note": "In HSE06 these two charges are never the lowest together. Bare: In HSE06 these atoms have left their sites in the clean stack, by up to 1.6 Å: in charge +1, Si169. The energies and levels of such a charge include that rearrangement. With the passivant: In HSE06 the search found a lower electronic state for charge +4, whose energy is given without a relaxation of its own. With the passivant: In r²SCAN the search found a lower electronic state for charge +4, whose energy is given without a relaxation of its own. With the passivant: In HSE06's charge +1, 0 and −1 a neighbouring N has moved into the vacant site and left its own, which makes another defect. So a level between such a charge and another joins two different defects. With the passivant: In HSE06 these atoms have left their sites in the clean stack, by up to 2.5 Å: in charge +4, +3, +2, +1, 0 and −1, N263. The energies and levels of such a charge include that rearrangement. ", "HSE06": 1.85, "HISS": 2.29, "TASK": 1.03, "r²SCAN": 0.87}, {"member": "Cl", "note": "In HSE06 these two charges are never the lowest together. In HSE06's charge +3 the passivant has left the vacancy's neighbours, and bonds only to O243. That charge's energies and levels are those of the open vacancy with the passivant beside it. Bare: In HSE06 these atoms have left their sites in the clean stack, by up to 1.6 Å: in charge +1, Si169. The energies and levels of such a charge include that rearrangement. With the passivant: In HSE06 these atoms have left their sites in the clean stack, by up to 2.1 Å: in charge +2, +1 and 0, Si169; in charge −1, Si169, O213 and O254. The energies and levels of such a charge include that rearrangement.", "HSE06": 0.71, "HISS": 1.1, "TASK": 0.1, "r²SCAN": 0.12}, {"member": "H", "note": "In HSE06 these two charges are never the lowest together. In HSE06's charge +3 the passivant has left the vacancy's neighbours, and bonds only to O243. That charge's energies and levels are those of the open vacancy with the passivant beside it. In HSE06's charge +2 the passivant has left the vacancy's neighbours, and bonds only to O225. That charge's energies and levels are those of the open vacancy with the passivant beside it. In HSE06's charge 0 the passivant has left the vacancy's neighbours, and bonds only to O135. That charge's energies and levels are those of the open vacancy with the passivant beside it. Bare: In HSE06 these atoms have left their sites in the clean stack, by up to 1.6 Å: in charge +1, Si169. The energies and levels of such a charge include that rearrangement. With the passivant: In HSE06 these atoms have left their sites in the clean stack, by up to 2.0 Å: in charge −1, H262. The energies and levels of such a charge include that rearrangement.", "HSE06": 1.81, "HISS": 2.38, "TASK": 0.92, "r²SCAN": 0.96}, {"member": "N", "note": "In HSE06 these two charges are never the lowest together. In HSE06's charge +5, +4 and +3 the passivated vacancy has moved or spread, by the test that the bare one has. Such a charge's energies and levels include that rearrangement. Bare: In HSE06 these atoms have left their sites in the clean stack, by up to 1.6 Å: in charge +1, Si169. The energies and levels of such a charge include that rearrangement. With the passivant: In HSE06 these atoms have left their sites in the clean stack, by up to 2.6 Å: in charge +5 and +4, Si177, O225 and O244; in charge +3, +2 and +1, O225. The energies and levels of such a charge include that rearrangement. ", "HSE06": 2.2, "HISS": 2.76, "TASK": 1.63, "r²SCAN": 1.44}, {"member": "NH", "note": "In HSE06 these two charges are never the lowest together. In HSE06's charge +6 the group has come apart, as H263 has left it. In HSE06's charge +6 the passivant has left the vacancy's neighbours, and bonds only to O225. The vacancy has itself moved or spread, so that charge's energies and levels include a rearrangement, which the bare defect's may lack. In HSE06's charge +5 the group has come apart, as H263 has left it. In HSE06's charge +5 the passivant has left the vacancy's neighbours, and bonds only to O225. The vacancy has itself moved or spread, so that charge's energies and levels include a rearrangement, which the bare defect's may lack. In HSE06's charge +4 the group has come apart, as H263 has left it. Bare: In HSE06 these atoms have left their sites in the clean stack, by up to 1.6 Å: in charge +1, Si169. The energies and levels of such a charge include that rearrangement. With the passivant: In HSE06 these atoms have left their sites in the clean stack, by up to 3.0 Å: in charge +6 and +5, O225 and O243; in charge +4, +3 and +2, O225. The energies and levels of such a charge include that rearrangement. With the passivant: In charge +6 the atoms ended in different forms in HSE06 and r²SCAN, so part of their difference is one of structure. ", "HSE06": 2.24, "HISS": 2.92, "TASK": 1.18, "r²SCAN": 1.2}]}, {"quantity": "the level +2/0 with the passivant, in eV over the valence edge of orthorhombic HfO₂", "methods_and_checks": ["Plane-wave PAW DFT, with waves that fade out about a cutoff of 510 eV and end at 561, the one k-point (¼, ¼, ¼) and 0.01 eV of Gaussian smearing. The meta-GGA r²SCAN and the screened hybrid HSE06 each relaxed all the atoms, at a fixed lattice. The learned potential PET-MAD proposed the forms. Each defect is in its lowest held charge, and a group such as OH is whole unless a note says otherwise. A layer's band edges are calculated apart, in the same functional on a k-mesh, and lined up by the potential at its inner atoms. They are the bulk material's, and lack a thin layer's confinement, though a monolayer's are those of the lone sheet. A crystal's have r²SCAN's shift from spin–orbit coupling, which nothing else has, and a glass's lie in the tails of its bands. Against 10 measured activation energies of H₂'s reaction with dangling bonds and of the H's loss, with zero-point terms, HSE06 was 0.35 eV off on average (16% of their size). That missed our marks, but beat predicting no change between like cases. The others' mean misses were: HISS 0.36 eV (17%), r²SCAN 0.39 eV (18%). At the Si and Ge of a channel, its barriers counted from H₂ in the gas were on average 0.33 eV too low (21%), and its energies to free an H atom 0.48 eV too high (18%). Some of the measured barriers count from H₂ dissolved in the oxide, which could move that first error by 0.1 eV (6%) either way. Those are all in Si, SiGe, SiC or SiO₂, and no other material's, passivant's or step's energy was checked. r²SCAN's anharmonic X–H stretches were on average 2.6% from 12 measured ones, some of them on free surfaces. That failed our check, as it did no better between like cases than predicting no change. Against 10 measured levels of dangling bonds at Si and SiC under SiO₂, HSE06 was 0.58 eV off on average (28% of the gap). That failed our check, as it did no better between like cases than predicting no change. On Si its +1/0 levels were on average 0.31 eV too low (28%), and its 0/−1 levels 0.13 eV too high (12%). On SiC those of a C adatom over a second-layer C, which may not be the measured centre, were 2.01 eV too high (62%). Against 46 measured levels of main-group defects in bulk crystals, placed in the middle of such stacks' channels, HSE06 gave a value for 43, and was 0.13 eV off on average (7% of the gap). That missed our marks, but beat predicting no change between like cases. Against 24 measured levels of transition metals placed likewise, HSE06 was 0.18 eV off on average (13% of the gap). That passed our check. Against 9 measured levels in insulators, which are less surely assigned, HSE06 gave a value for 7, and was 0.54 eV off on average (8% of the insulator's calculated gap), mostly too low. That missed our marks, but beat predicting no change between like cases. Against 36 measured valence offsets at insulators, HSE06 was 0.73 eV off on average (36% of their size), mostly too low. That missed our marks, but beat predicting no change between like cases. HSE06's isotropic hyperfine couplings were a median of 22% from 9 measured ones. That missed our marks, but beat predicting no change between like cases. For orthorhombic HfO₂(100) on amorphous SiO₂, the HSE06 barrier for holes from orthorhombic HfO₂ into amorphous SiO₂, as a mean over its interfaces, is 0.52 eV (52%) under the median of 2 laboratories' measurements."], "members": [{"member": "2 F", "note": "Bare: In HSE06 these atoms have left their sites in the clean stack, by up to 1.6 Å: in charge +1, Si169. The energies and levels of such a charge include that rearrangement. With the passivant: In HSE06's charge +2 the stack's own anions have bonded to each other (O98–O243), which takes two holes. A level that makes such a bond may be the stack's own, and the search reaches it beside only some defects.", "HSE06": 1.46, "HISS": 2.03, "r²SCAN": 0.61}, {"member": "2 H", "note": "In HSE06's charge +4 the passivant has left the vacancy's neighbours, and bonds only to O225 and O135. That charge's energies and levels are those of the open vacancy with the passivant beside it. In HSE06's charge +3 the passivant has left the vacancy's neighbours, and bonds only to O225 and O135. That charge's energies and levels are those of the open vacancy with the passivant beside it. This site's other passivants may count from the higher form, so their energies needn't compare with these. Bare: In HSE06 these atoms have left their sites in the clean stack, by up to 1.6 Å: in charge +1, Si169. The energies and levels of such a charge include that rearrangement. Bare: In HSE06's charge +2 the stack has rebonded well beyond the defect, and an atom over 5 Å away has moved by over 1 Å. Its energy and levels include that rearrangement. With the passivant: In charge +3 the atoms ended in different forms in HSE06 and r²SCAN, so part of their difference is one of structure. With the passivant: In HSE06's charge +4 and +3 the stack has rebonded well beyond the defect, and an atom over 5 Å away has moved by over 1 Å. Its energy and levels include that rearrangement.", "HSE06": 3.85, "HISS": 4.46, "TASK": 3.57, "r²SCAN": 2.97}, {"member": "2 La in place of 2 Hf beside it", "note": "Bare: In HSE06 these atoms have left their sites in the clean stack, by up to 1.6 Å: in charge +1, Si169. The energies and levels of such a charge include that rearrangement. With the passivant: In HSE06's charge +2 the stack's own anions have bonded to each other (O98–O243), which takes two holes. A level that makes such a bond may be the stack's own, and the search reaches it beside only some defects.", "HSE06": 1.36, "HISS": 1.91, "TASK": 0.46}]}, {"quantity": "the level +1/0 with the passivant, in eV over the valence edge of orthorhombic HfO₂", "methods_and_checks": ["Plane-wave PAW DFT, with waves that fade out about a cutoff of 510 eV and end at 561, the one k-point (¼, ¼, ¼) and 0.01 eV of Gaussian smearing. The meta-GGA r²SCAN and the screened hybrid HSE06 each relaxed all the atoms, at a fixed lattice. The learned potential PET-MAD proposed the forms. Each defect is in its lowest held charge, and a group such as OH is whole unless a note says otherwise. A layer's band edges are calculated apart, in the same functional on a k-mesh, and lined up by the potential at its inner atoms. They are the bulk material's, and lack a thin layer's confinement, though a monolayer's are those of the lone sheet. A crystal's have r²SCAN's shift from spin–orbit coupling, which nothing else has, and a glass's lie in the tails of its bands. Against 10 measured activation energies of H₂'s reaction with dangling bonds and of the H's loss, with zero-point terms, HSE06 was 0.35 eV off on average (16% of their size). That missed our marks, but beat predicting no change between like cases. The others' mean misses were: HISS 0.36 eV (17%), r²SCAN 0.39 eV (18%). At the Si and Ge of a channel, its barriers counted from H₂ in the gas were on average 0.33 eV too low (21%), and its energies to free an H atom 0.48 eV too high (18%). Some of the measured barriers count from H₂ dissolved in the oxide, which could move that first error by 0.1 eV (6%) either way. Those are all in Si, SiGe, SiC or SiO₂, and no other material's, passivant's or step's energy was checked. r²SCAN's anharmonic X–H stretches were on average 2.6% from 12 measured ones, some of them on free surfaces. That failed our check, as it did no better between like cases than predicting no change. Against 10 measured levels of dangling bonds at Si and SiC under SiO₂, HSE06 was 0.58 eV off on average (28% of the gap). That failed our check, as it did no better between like cases than predicting no change. On Si its +1/0 levels were on average 0.31 eV too low (28%), and its 0/−1 levels 0.13 eV too high (12%). On SiC those of a C adatom over a second-layer C, which may not be the measured centre, were 2.01 eV too high (62%). Against 46 measured levels of main-group defects in bulk crystals, placed in the middle of such stacks' channels, HSE06 gave a value for 43, and was 0.13 eV off on average (7% of the gap). That missed our marks, but beat predicting no change between like cases. Against 24 measured levels of transition metals placed likewise, HSE06 was 0.18 eV off on average (13% of the gap). That passed our check. Against 9 measured levels in insulators, which are less surely assigned, HSE06 gave a value for 7, and was 0.54 eV off on average (8% of the insulator's calculated gap), mostly too low. That missed our marks, but beat predicting no change between like cases. Against 36 measured valence offsets at insulators, HSE06 was 0.73 eV off on average (36% of their size), mostly too low. That missed our marks, but beat predicting no change between like cases. HSE06's isotropic hyperfine couplings were a median of 22% from 9 measured ones. That missed our marks, but beat predicting no change between like cases. For orthorhombic HfO₂(100) on amorphous SiO₂, the HSE06 barrier for holes from orthorhombic HfO₂ into amorphous SiO₂, as a mean over its interfaces, is 0.52 eV (52%) under the median of 2 laboratories' measurements."], "members": [{"member": "2 F", "note": "In HSE06 these two charges are never the lowest together. Bare: In HSE06 these atoms have left their sites in the clean stack, by up to 1.6 Å: in charge +1, Si169. The energies and levels of such a charge include that rearrangement. With the passivant: In HSE06's charge +2 the stack's own anions have bonded to each other (O98–O243), which takes two holes. A level that makes such a bond may be the stack's own, and the search reaches it beside only some defects.", "HSE06": 1.16, "HISS": 1.7, "TASK": 0.37, "r²SCAN": 0.49}, {"member": "2 H", "note": "In HSE06 these two charges are never the lowest together. In HSE06's charge +4 the passivant has left the vacancy's neighbours, and bonds only to O225 and O135. That charge's energies and levels are those of the open vacancy with the passivant beside it. In HSE06's charge +3 the passivant has left the vacancy's neighbours, and bonds only to O225 and O135. That charge's energies and levels are those of the open vacancy with the passivant beside it. This site's other passivants may count from the higher form, so their energies needn't compare with these. Bare: In HSE06 these atoms have left their sites in the clean stack, by up to 1.6 Å: in charge +1, Si169. The energies and levels of such a charge include that rearrangement. Bare: In HSE06's charge +2 the stack has rebonded well beyond the defect, and an atom over 5 Å away has moved by over 1 Å. Its energy and levels include that rearrangement. With the passivant: In charge +3 the atoms ended in different forms in HSE06 and r²SCAN, so part of their difference is one of structure. With the passivant: In HSE06's charge +4 and +3 the stack has rebonded well beyond the defect, and an atom over 5 Å away has moved by over 1 Å. Its energy and levels include that rearrangement.", "HSE06": 2.83, "HISS": 3.37, "TASK": 2.16, "r²SCAN": 2.03}, {"member": "2 La in place of 2 Hf beside it", "note": "In HSE06 these two charges are never the lowest together. Bare: In HSE06 these atoms have left their sites in the clean stack, by up to 1.6 Å: in charge +1, Si169. The energies and levels of such a charge include that rearrangement. With the passivant: In HSE06's charge +2 the stack's own anions have bonded to each other (O98–O243), which takes two holes. A level that makes such a bond may be the stack's own, and the search reaches it beside only some defects.", "HSE06": 1.14, "HISS": 1.76, "TASK": 0.42, "r²SCAN": 0.44}, {"member": "2 N in place of 2 O beside it", "note": "In HSE06 these two charges are never the lowest together. Bare: In HSE06 these atoms have left their sites in the clean stack, by up to 1.6 Å: in charge +1, Si169. The energies and levels of such a charge include that rearrangement. With the passivant: In HSE06 the search found a lower electronic state for charge +4, whose energy is given without a relaxation of its own. With the passivant: In r²SCAN the search found a lower electronic state for charge +4, whose energy is given without a relaxation of its own. With the passivant: In HSE06's charge +1, 0 and −1 a neighbouring N has moved into the vacant site and left its own, which makes another defect. So a level between such a charge and another joins two different defects. With the passivant: In HSE06 these atoms have left their sites in the clean stack, by up to 2.5 Å: in charge +4, +3, +2, +1, 0 and −1, N263. The energies and levels of such a charge include that rearrangement. ", "HSE06": 1.7, "HISS": 2.38, "TASK": 0.97, "r²SCAN": 0.97}, {"member": "Cl", "note": "In HSE06 these two charges are never the lowest together. In HSE06's charge +3 the passivant has left the vacancy's neighbours, and bonds only to O243. That charge's energies and levels are those of the open vacancy with the passivant beside it. Bare: In HSE06 these atoms have left their sites in the clean stack, by up to 1.6 Å: in charge +1, Si169. The energies and levels of such a charge include that rearrangement. With the passivant: In HSE06 these atoms have left their sites in the clean stack, by up to 2.1 Å: in charge +2, +1 and 0, Si169; in charge −1, Si169, O213 and O254. The energies and levels of such a charge include that rearrangement.", "HSE06": 5.19, "HISS": 5.87, "TASK": 4.88, "r²SCAN": 4.22}, {"member": "H", "note": "In HSE06 these two charges are never the lowest together. In HSE06's charge +3 the passivant has left the vacancy's neighbours, and bonds only to O243. That charge's energies and levels are those of the open vacancy with the passivant beside it. In HSE06's charge +2 the passivant has left the vacancy's neighbours, and bonds only to O225. That charge's energies and levels are those of the open vacancy with the passivant beside it. In HSE06's charge 0 the passivant has left the vacancy's neighbours, and bonds only to O135. That charge's energies and levels are those of the open vacancy with the passivant beside it. Bare: In HSE06 these atoms have left their sites in the clean stack, by up to 1.6 Å: in charge +1, Si169. The energies and levels of such a charge include that rearrangement. With the passivant: In HSE06 these atoms have left their sites in the clean stack, by up to 2.0 Å: in charge −1, H262. The energies and levels of such a charge include that rearrangement.", "HSE06": 4.94, "HISS": 5.73, "TASK": 4.95, "r²SCAN": 4.12}, {"member": "N", "note": "In HSE06 these two charges are never the lowest together. In HSE06's charge +5, +4 and +3 the passivated vacancy has moved or spread, by the test that the bare one has. Such a charge's energies and levels include that rearrangement. Bare: In HSE06 these atoms have left their sites in the clean stack, by up to 1.6 Å: in charge +1, Si169. The energies and levels of such a charge include that rearrangement. With the passivant: In HSE06 these atoms have left their sites in the clean stack, by up to 2.6 Å: in charge +5 and +4, Si177, O225 and O244; in charge +3, +2 and +1, O225. The energies and levels of such a charge include that rearrangement. ", "HSE06": 2.03, "HISS": 2.58, "TASK": 0.78, "r²SCAN": 1.01}, {"member": "NH", "note": "In HSE06 these two charges are never the lowest together. In HSE06's charge +6 the group has come apart, as H263 has left it. In HSE06's charge +6 the passivant has left the vacancy's neighbours, and bonds only to O225. The vacancy has itself moved or spread, so that charge's energies and levels include a rearrangement, which the bare defect's may lack. In HSE06's charge +5 the group has come apart, as H263 has left it. In HSE06's charge +5 the passivant has left the vacancy's neighbours, and bonds only to O225. The vacancy has itself moved or spread, so that charge's energies and levels include a rearrangement, which the bare defect's may lack. In HSE06's charge +4 the group has come apart, as H263 has left it. Bare: In HSE06 these atoms have left their sites in the clean stack, by up to 1.6 Å: in charge +1, Si169. The energies and levels of such a charge include that rearrangement. With the passivant: In HSE06 these atoms have left their sites in the clean stack, by up to 3.0 Å: in charge +6 and +5, O225 and O243; in charge +4, +3 and +2, O225. The energies and levels of such a charge include that rearrangement. With the passivant: In charge +6 the atoms ended in different forms in HSE06 and r²SCAN, so part of their difference is one of structure. ", "HSE06": 1.14, "HISS": 1.62, "TASK": 0.31, "r²SCAN": 0.47}], "agreement": {"margin": 0.05, "HISS against HSE06": {"on_each_member's_sign": {"agree": 8, "disagree": 0}, "on_each_pair's_order": {"agree": 25, "disagree": 0, "too_close_to_tell": 3}, "mean_difference": 0.61, "mean_absolute_difference_as_percent_of_the_mean_size": 24.2, "mean_absolute_difference_in_changes_between_members_as_percent_of_their_mean_size": 6.4}, "TASK against HSE06": {"on_each_member's_sign": {"agree": 8, "disagree": 0}, "on_each_pair's_order": {"agree": 23, "disagree": 2, "too_close_to_tell": 3}, "mean_difference": -0.661, "mean_absolute_difference_as_percent_of_the_mean_size": 26.4, "mean_absolute_difference_in_changes_between_members_as_percent_of_their_mean_size": 22.4}, "r²SCAN against HSE06": {"on_each_member's_sign": {"agree": 8, "disagree": 0}, "on_each_pair's_order": {"agree": 24, "disagree": 0, "too_close_to_tell": 4}, "mean_difference": -0.798, "mean_absolute_difference_as_percent_of_the_mean_size": 31.7, "mean_absolute_difference_in_changes_between_members_as_percent_of_their_mean_size": 8.3}}}, {"quantity": "the level +4/+3 with the passivant, in eV over the valence edge of orthorhombic HfO₂", "methods_and_checks": ["Plane-wave PAW DFT, with waves that fade out about a cutoff of 510 eV and end at 561, the one k-point (¼, ¼, ¼) and 0.01 eV of Gaussian smearing. The meta-GGA r²SCAN and the screened hybrid HSE06 each relaxed all the atoms, at a fixed lattice. The learned potential PET-MAD proposed the forms. Each defect is in its lowest held charge, and a group such as OH is whole unless a note says otherwise. A layer's band edges are calculated apart, in the same functional on a k-mesh, and lined up by the potential at its inner atoms. They are the bulk material's, and lack a thin layer's confinement, though a monolayer's are those of the lone sheet. A crystal's have r²SCAN's shift from spin–orbit coupling, which nothing else has, and a glass's lie in the tails of its bands. Against 10 measured activation energies of H₂'s reaction with dangling bonds and of the H's loss, with zero-point terms, HSE06 was 0.35 eV off on average (16% of their size). That missed our marks, but beat predicting no change between like cases. The others' mean misses were: HISS 0.36 eV (17%), r²SCAN 0.39 eV (18%). At the Si and Ge of a channel, its barriers counted from H₂ in the gas were on average 0.33 eV too low (21%), and its energies to free an H atom 0.48 eV too high (18%). Some of the measured barriers count from H₂ dissolved in the oxide, which could move that first error by 0.1 eV (6%) either way. Those are all in Si, SiGe, SiC or SiO₂, and no other material's, passivant's or step's energy was checked. r²SCAN's anharmonic X–H stretches were on average 2.6% from 12 measured ones, some of them on free surfaces. That failed our check, as it did no better between like cases than predicting no change. Against 10 measured levels of dangling bonds at Si and SiC under SiO₂, HSE06 was 0.58 eV off on average (28% of the gap). That failed our check, as it did no better between like cases than predicting no change. On Si its +1/0 levels were on average 0.31 eV too low (28%), and its 0/−1 levels 0.13 eV too high (12%). On SiC those of a C adatom over a second-layer C, which may not be the measured centre, were 2.01 eV too high (62%). Against 46 measured levels of main-group defects in bulk crystals, placed in the middle of such stacks' channels, HSE06 gave a value for 43, and was 0.13 eV off on average (7% of the gap). That missed our marks, but beat predicting no change between like cases. Against 24 measured levels of transition metals placed likewise, HSE06 was 0.18 eV off on average (13% of the gap). That passed our check. Against 9 measured levels in insulators, which are less surely assigned, HSE06 gave a value for 7, and was 0.54 eV off on average (8% of the insulator's calculated gap), mostly too low. That missed our marks, but beat predicting no change between like cases. Against 36 measured valence offsets at insulators, HSE06 was 0.73 eV off on average (36% of their size), mostly too low. That missed our marks, but beat predicting no change between like cases. HSE06's isotropic hyperfine couplings were a median of 22% from 9 measured ones. That missed our marks, but beat predicting no change between like cases. For orthorhombic HfO₂(100) on amorphous SiO₂, the HSE06 barrier for holes from orthorhombic HfO₂ into amorphous SiO₂, as a mean over its interfaces, is 0.52 eV (52%) under the median of 2 laboratories' measurements."], "members": [{"member": "2 H", "note": "In HSE06 these two charges are never the lowest together. In HSE06's charge +4 the passivant has left the vacancy's neighbours, and bonds only to O225 and O135. That charge's energies and levels are those of the open vacancy with the passivant beside it. In HSE06's charge +3 the passivant has left the vacancy's neighbours, and bonds only to O225 and O135. That charge's energies and levels are those of the open vacancy with the passivant beside it. This site's other passivants may count from the higher form, so their energies needn't compare with these. Bare: In HSE06 these atoms have left their sites in the clean stack, by up to 1.6 Å: in charge +1, Si169. The energies and levels of such a charge include that rearrangement. Bare: In HSE06's charge +2 the stack has rebonded well beyond the defect, and an atom over 5 Å away has moved by over 1 Å. Its energy and levels include that rearrangement. With the passivant: In charge +3 the atoms ended in different forms in HSE06 and r²SCAN, so part of their difference is one of structure. With the passivant: In HSE06's charge +4 and +3 the stack has rebonded well beyond the defect, and an atom over 5 Å away has moved by over 1 Å. Its energy and levels include that rearrangement.", "r²SCAN": 4.34}, {"member": "2 N in place of 2 O beside it", "note": "Bare: In HSE06 these atoms have left their sites in the clean stack, by up to 1.6 Å: in charge +1, Si169. The energies and levels of such a charge include that rearrangement. With the passivant: In HSE06 the search found a lower electronic state for charge +4, whose energy is given without a relaxation of its own. With the passivant: In r²SCAN the search found a lower electronic state for charge +4, whose energy is given without a relaxation of its own. With the passivant: In HSE06's charge +1, 0 and −1 a neighbouring N has moved into the vacant site and left its own, which makes another defect. So a level between such a charge and another joins two different defects. With the passivant: In HSE06 these atoms have left their sites in the clean stack, by up to 2.5 Å: in charge +4, +3, +2, +1, 0 and −1, N263. The energies and levels of such a charge include that rearrangement. ", "HSE06": 0.6, "HISS": 1.0, "TASK": 0.08, "r²SCAN": -0.15}, {"member": "N", "note": "In HSE06 these two charges are never the lowest together. In HSE06's charge +5, +4 and +3 the passivated vacancy has moved or spread, by the test that the bare one has. Such a charge's energies and levels include that rearrangement. Bare: In HSE06 these atoms have left their sites in the clean stack, by up to 1.6 Å: in charge +1, Si169. The energies and levels of such a charge include that rearrangement. With the passivant: In HSE06 these atoms have left their sites in the clean stack, by up to 2.6 Å: in charge +5 and +4, Si177, O225 and O244; in charge +3, +2 and +1, O225. The energies and levels of such a charge include that rearrangement. ", "HSE06": 2.2, "HISS": 2.68, "TASK": 1.09, "r²SCAN": 1.21}, {"member": "NH", "note": "In HSE06 these two charges are never the lowest together. In HSE06's charge +6 the group has come apart, as H263 has left it. In HSE06's charge +6 the passivant has left the vacancy's neighbours, and bonds only to O225. The vacancy has itself moved or spread, so that charge's energies and levels include a rearrangement, which the bare defect's may lack. In HSE06's charge +5 the group has come apart, as H263 has left it. In HSE06's charge +5 the passivant has left the vacancy's neighbours, and bonds only to O225. The vacancy has itself moved or spread, so that charge's energies and levels include a rearrangement, which the bare defect's may lack. In HSE06's charge +4 the group has come apart, as H263 has left it. Bare: In HSE06 these atoms have left their sites in the clean stack, by up to 1.6 Å: in charge +1, Si169. The energies and levels of such a charge include that rearrangement. With the passivant: In HSE06 these atoms have left their sites in the clean stack, by up to 3.0 Å: in charge +6 and +5, O225 and O243; in charge +4, +3 and +2, O225. The energies and levels of such a charge include that rearrangement. With the passivant: In charge +6 the atoms ended in different forms in HSE06 and r²SCAN, so part of their difference is one of structure. ", "HSE06": 1.77, "HISS": 2.37, "TASK": 1.6, "r²SCAN": 0.93}]}, {"quantity": "the level +3/+2 with the passivant, in eV over the valence edge of orthorhombic HfO₂", "methods_and_checks": ["Plane-wave PAW DFT, with waves that fade out about a cutoff of 510 eV and end at 561, the one k-point (¼, ¼, ¼) and 0.01 eV of Gaussian smearing. The meta-GGA r²SCAN and the screened hybrid HSE06 each relaxed all the atoms, at a fixed lattice. The learned potential PET-MAD proposed the forms. Each defect is in its lowest held charge, and a group such as OH is whole unless a note says otherwise. A layer's band edges are calculated apart, in the same functional on a k-mesh, and lined up by the potential at its inner atoms. They are the bulk material's, and lack a thin layer's confinement, though a monolayer's are those of the lone sheet. A crystal's have r²SCAN's shift from spin–orbit coupling, which nothing else has, and a glass's lie in the tails of its bands. Against 10 measured activation energies of H₂'s reaction with dangling bonds and of the H's loss, with zero-point terms, HSE06 was 0.35 eV off on average (16% of their size). That missed our marks, but beat predicting no change between like cases. The others' mean misses were: HISS 0.36 eV (17%), r²SCAN 0.39 eV (18%). At the Si and Ge of a channel, its barriers counted from H₂ in the gas were on average 0.33 eV too low (21%), and its energies to free an H atom 0.48 eV too high (18%). Some of the measured barriers count from H₂ dissolved in the oxide, which could move that first error by 0.1 eV (6%) either way. Those are all in Si, SiGe, SiC or SiO₂, and no other material's, passivant's or step's energy was checked. r²SCAN's anharmonic X–H stretches were on average 2.6% from 12 measured ones, some of them on free surfaces. That failed our check, as it did no better between like cases than predicting no change. Against 10 measured levels of dangling bonds at Si and SiC under SiO₂, HSE06 was 0.58 eV off on average (28% of the gap). That failed our check, as it did no better between like cases than predicting no change. On Si its +1/0 levels were on average 0.31 eV too low (28%), and its 0/−1 levels 0.13 eV too high (12%). On SiC those of a C adatom over a second-layer C, which may not be the measured centre, were 2.01 eV too high (62%). Against 46 measured levels of main-group defects in bulk crystals, placed in the middle of such stacks' channels, HSE06 gave a value for 43, and was 0.13 eV off on average (7% of the gap). That missed our marks, but beat predicting no change between like cases. Against 24 measured levels of transition metals placed likewise, HSE06 was 0.18 eV off on average (13% of the gap). That passed our check. Against 9 measured levels in insulators, which are less surely assigned, HSE06 gave a value for 7, and was 0.54 eV off on average (8% of the insulator's calculated gap), mostly too low. That missed our marks, but beat predicting no change between like cases. Against 36 measured valence offsets at insulators, HSE06 was 0.73 eV off on average (36% of their size), mostly too low. That missed our marks, but beat predicting no change between like cases. HSE06's isotropic hyperfine couplings were a median of 22% from 9 measured ones. That missed our marks, but beat predicting no change between like cases. For orthorhombic HfO₂(100) on amorphous SiO₂, the HSE06 barrier for holes from orthorhombic HfO₂ into amorphous SiO₂, as a mean over its interfaces, is 0.52 eV (52%) under the median of 2 laboratories' measurements."], "members": [{"member": "2 H", "note": "In HSE06 these two charges are never the lowest together. In HSE06's charge +4 the passivant has left the vacancy's neighbours, and bonds only to O225 and O135. That charge's energies and levels are those of the open vacancy with the passivant beside it. In HSE06's charge +3 the passivant has left the vacancy's neighbours, and bonds only to O225 and O135. That charge's energies and levels are those of the open vacancy with the passivant beside it. This site's other passivants may count from the higher form, so their energies needn't compare with these. Bare: In HSE06 these atoms have left their sites in the clean stack, by up to 1.6 Å: in charge +1, Si169. The energies and levels of such a charge include that rearrangement. Bare: In HSE06's charge +2 the stack has rebonded well beyond the defect, and an atom over 5 Å away has moved by over 1 Å. Its energy and levels include that rearrangement. With the passivant: In charge +3 the atoms ended in different forms in HSE06 and r²SCAN, so part of their difference is one of structure. With the passivant: In HSE06's charge +4 and +3 the stack has rebonded well beyond the defect, and an atom over 5 Å away has moved by over 1 Å. Its energy and levels include that rearrangement.", "HSE06": 1.69, "HISS": 2.22, "TASK": 0.79, "r²SCAN": -0.02}, {"member": "2 N in place of 2 O beside it", "note": "In HSE06 these two charges are never the lowest together. Bare: In HSE06 these atoms have left their sites in the clean stack, by up to 1.6 Å: in charge +1, Si169. The energies and levels of such a charge include that rearrangement. With the passivant: In HSE06 the search found a lower electronic state for charge +4, whose energy is given without a relaxation of its own. With the passivant: In r²SCAN the search found a lower electronic state for charge +4, whose energy is given without a relaxation of its own. With the passivant: In HSE06's charge +1, 0 and −1 a neighbouring N has moved into the vacant site and left its own, which makes another defect. So a level between such a charge and another joins two different defects. With the passivant: In HSE06 these atoms have left their sites in the clean stack, by up to 2.5 Å: in charge +4, +3, +2, +1, 0 and −1, N263. The energies and levels of such a charge include that rearrangement. ", "HSE06": 1.9, "HISS": 2.46, "TASK": 1.36, "r²SCAN": 1.12}, {"member": "Cl", "note": "In HSE06 these two charges are never the lowest together. In HSE06's charge +3 the passivant has left the vacancy's neighbours, and bonds only to O243. That charge's energies and levels are those of the open vacancy with the passivant beside it. Bare: In HSE06 these atoms have left their sites in the clean stack, by up to 1.6 Å: in charge +1, Si169. The energies and levels of such a charge include that rearrangement. With the passivant: In HSE06 these atoms have left their sites in the clean stack, by up to 2.1 Å: in charge +2, +1 and 0, Si169; in charge −1, Si169, O213 and O254. The energies and levels of such a charge include that rearrangement.", "HSE06": 2.27, "HISS": 2.91, "TASK": 1.75, "r²SCAN": 1.17}, {"member": "H", "note": "In HSE06 these two charges are never the lowest together. In HSE06's charge +3 the passivant has left the vacancy's neighbours, and bonds only to O243. That charge's energies and levels are those of the open vacancy with the passivant beside it. In HSE06's charge +2 the passivant has left the vacancy's neighbours, and bonds only to O225. That charge's energies and levels are those of the open vacancy with the passivant beside it. In HSE06's charge 0 the passivant has left the vacancy's neighbours, and bonds only to O135. That charge's energies and levels are those of the open vacancy with the passivant beside it. Bare: In HSE06 these atoms have left their sites in the clean stack, by up to 1.6 Å: in charge +1, Si169. The energies and levels of such a charge include that rearrangement. With the passivant: In HSE06 these atoms have left their sites in the clean stack, by up to 2.0 Å: in charge −1, H262. The energies and levels of such a charge include that rearrangement.", "HISS": 5.69, "TASK": 4.76, "r²SCAN": 4.19}, {"member": "N", "note": "In HSE06 these two charges are never the lowest together. In HSE06's charge +5, +4 and +3 the passivated vacancy has moved or spread, by the test that the bare one has. Such a charge's energies and levels include that rearrangement. Bare: In HSE06 these atoms have left their sites in the clean stack, by up to 1.6 Å: in charge +1, Si169. The energies and levels of such a charge include that rearrangement. With the passivant: In HSE06 these atoms have left their sites in the clean stack, by up to 2.6 Å: in charge +5 and +4, Si177, O225 and O244; in charge +3, +2 and +1, O225. The energies and levels of such a charge include that rearrangement. ", "HSE06": 2.18, "HISS": 2.81, "TASK": 2.01, "r²SCAN": 1.45}, {"member": "NH", "note": "In HSE06 these two charges are never the lowest together. In HSE06's charge +6 the group has come apart, as H263 has left it. In HSE06's charge +6 the passivant has left the vacancy's neighbours, and bonds only to O225. The vacancy has itself moved or spread, so that charge's energies and levels include a rearrangement, which the bare defect's may lack. In HSE06's charge +5 the group has come apart, as H263 has left it. In HSE06's charge +5 the passivant has left the vacancy's neighbours, and bonds only to O225. The vacancy has itself moved or spread, so that charge's energies and levels include a rearrangement, which the bare defect's may lack. In HSE06's charge +4 the group has come apart, as H263 has left it. Bare: In HSE06 these atoms have left their sites in the clean stack, by up to 1.6 Å: in charge +1, Si169. The energies and levels of such a charge include that rearrangement. With the passivant: In HSE06 these atoms have left their sites in the clean stack, by up to 3.0 Å: in charge +6 and +5, O225 and O243; in charge +4, +3 and +2, O225. The energies and levels of such a charge include that rearrangement. With the passivant: In charge +6 the atoms ended in different forms in HSE06 and r²SCAN, so part of their difference is one of structure. ", "HSE06": 1.81, "HISS": 2.43, "TASK": 1.32, "r²SCAN": 1.07}]}, {"quantity": "the level 0/−1 with the passivant, in eV over the valence edge of orthorhombic HfO₂", "methods_and_checks": ["Plane-wave PAW DFT, with waves that fade out about a cutoff of 510 eV and end at 561, the one k-point (¼, ¼, ¼) and 0.01 eV of Gaussian smearing. The meta-GGA r²SCAN and the screened hybrid HSE06 each relaxed all the atoms, at a fixed lattice. The learned potential PET-MAD proposed the forms. Each defect is in its lowest held charge, and a group such as OH is whole unless a note says otherwise. A layer's band edges are calculated apart, in the same functional on a k-mesh, and lined up by the potential at its inner atoms. They are the bulk material's, and lack a thin layer's confinement, though a monolayer's are those of the lone sheet. A crystal's have r²SCAN's shift from spin–orbit coupling, which nothing else has, and a glass's lie in the tails of its bands. Against 10 measured activation energies of H₂'s reaction with dangling bonds and of the H's loss, with zero-point terms, HSE06 was 0.35 eV off on average (16% of their size). That missed our marks, but beat predicting no change between like cases. The others' mean misses were: HISS 0.36 eV (17%), r²SCAN 0.39 eV (18%). At the Si and Ge of a channel, its barriers counted from H₂ in the gas were on average 0.33 eV too low (21%), and its energies to free an H atom 0.48 eV too high (18%). Some of the measured barriers count from H₂ dissolved in the oxide, which could move that first error by 0.1 eV (6%) either way. Those are all in Si, SiGe, SiC or SiO₂, and no other material's, passivant's or step's energy was checked. r²SCAN's anharmonic X–H stretches were on average 2.6% from 12 measured ones, some of them on free surfaces. That failed our check, as it did no better between like cases than predicting no change. Against 10 measured levels of dangling bonds at Si and SiC under SiO₂, HSE06 was 0.58 eV off on average (28% of the gap). That failed our check, as it did no better between like cases than predicting no change. On Si its +1/0 levels were on average 0.31 eV too low (28%), and its 0/−1 levels 0.13 eV too high (12%). On SiC those of a C adatom over a second-layer C, which may not be the measured centre, were 2.01 eV too high (62%). Against 46 measured levels of main-group defects in bulk crystals, placed in the middle of such stacks' channels, HSE06 gave a value for 43, and was 0.13 eV off on average (7% of the gap). That missed our marks, but beat predicting no change between like cases. Against 24 measured levels of transition metals placed likewise, HSE06 was 0.18 eV off on average (13% of the gap). That passed our check. Against 9 measured levels in insulators, which are less surely assigned, HSE06 gave a value for 7, and was 0.54 eV off on average (8% of the insulator's calculated gap), mostly too low. That missed our marks, but beat predicting no change between like cases. Against 36 measured valence offsets at insulators, HSE06 was 0.73 eV off on average (36% of their size), mostly too low. That missed our marks, but beat predicting no change between like cases. HSE06's isotropic hyperfine couplings were a median of 22% from 9 measured ones. That missed our marks, but beat predicting no change between like cases. For orthorhombic HfO₂(100) on amorphous SiO₂, the HSE06 barrier for holes from orthorhombic HfO₂ into amorphous SiO₂, as a mean over its interfaces, is 0.52 eV (52%) under the median of 2 laboratories' measurements."], "members": [{"member": "2 La in place of 2 Hf beside it", "note": "In HSE06 these two charges are never the lowest together. Bare: In HSE06 these atoms have left their sites in the clean stack, by up to 1.6 Å: in charge +1, Si169. The energies and levels of such a charge include that rearrangement. With the passivant: In HSE06's charge +2 the stack's own anions have bonded to each other (O98–O243), which takes two holes. A level that makes such a bond may be the stack's own, and the search reaches it beside only some defects.", "HSE06": 4.91, "HISS": 5.66, "TASK": 4.53, "r²SCAN": 3.97}, {"member": "2 N in place of 2 O beside it", "note": "In HSE06 these two charges are never the lowest together. Bare: In HSE06 these atoms have left their sites in the clean stack, by up to 1.6 Å: in charge +1, Si169. The energies and levels of such a charge include that rearrangement. With the passivant: In HSE06 the search found a lower electronic state for charge +4, whose energy is given without a relaxation of its own. With the passivant: In r²SCAN the search found a lower electronic state for charge +4, whose energy is given without a relaxation of its own. With the passivant: In HSE06's charge +1, 0 and −1 a neighbouring N has moved into the vacant site and left its own, which makes another defect. So a level between such a charge and another joins two different defects. With the passivant: In HSE06 these atoms have left their sites in the clean stack, by up to 2.5 Å: in charge +4, +3, +2, +1, 0 and −1, N263. The energies and levels of such a charge include that rearrangement. ", "HSE06": 5.84, "HISS": 6.67, "TASK": 5.43, "r²SCAN": 4.92}, {"member": "Cl", "note": "In HSE06 these two charges are never the lowest together. In HSE06's charge +3 the passivant has left the vacancy's neighbours, and bonds only to O243. That charge's energies and levels are those of the open vacancy with the passivant beside it. Bare: In HSE06 these atoms have left their sites in the clean stack, by up to 1.6 Å: in charge +1, Si169. The energies and levels of such a charge include that rearrangement. With the passivant: In HSE06 these atoms have left their sites in the clean stack, by up to 2.1 Å: in charge +2, +1 and 0, Si169; in charge −1, Si169, O213 and O254. The energies and levels of such a charge include that rearrangement.", "HSE06": 3.6, "HISS": 4.46, "TASK": 2.96, "r²SCAN": 2.83}, {"member": "H", "note": "In HSE06 these two charges are never the lowest together. In HSE06's charge +3 the passivant has left the vacancy's neighbours, and bonds only to O243. That charge's energies and levels are those of the open vacancy with the passivant beside it. In HSE06's charge +2 the passivant has left the vacancy's neighbours, and bonds only to O225. That charge's energies and levels are those of the open vacancy with the passivant beside it. In HSE06's charge 0 the passivant has left the vacancy's neighbours, and bonds only to O135. That charge's energies and levels are those of the open vacancy with the passivant beside it. Bare: In HSE06 these atoms have left their sites in the clean stack, by up to 1.6 Å: in charge +1, Si169. The energies and levels of such a charge include that rearrangement. With the passivant: In HSE06 these atoms have left their sites in the clean stack, by up to 2.0 Å: in charge −1, H262. The energies and levels of such a charge include that rearrangement.", "HSE06": 3.49, "HISS": 4.17, "TASK": 2.63, "r²SCAN": 2.62}, {"member": "N", "note": "In HSE06 these two charges are never the lowest together. In HSE06's charge +5, +4 and +3 the passivated vacancy has moved or spread, by the test that the bare one has. Such a charge's energies and levels include that rearrangement. Bare: In HSE06 these atoms have left their sites in the clean stack, by up to 1.6 Å: in charge +1, Si169. The energies and levels of such a charge include that rearrangement. With the passivant: In HSE06 these atoms have left their sites in the clean stack, by up to 2.6 Å: in charge +5 and +4, Si177, O225 and O244; in charge +3, +2 and +1, O225. The energies and levels of such a charge include that rearrangement. ", "HSE06": 2.18, "HISS": 2.88, "TASK": 1.43, "r²SCAN": 1.45}], "agreement": {"margin": 0.05, "HISS against HSE06": {"on_each_member's_sign": {"agree": 5, "disagree": 0}, "on_each_pair's_order": {"agree": 10, "disagree": 0}, "mean_difference": 0.764, "mean_absolute_difference_as_percent_of_the_mean_size": 19.1, "mean_absolute_difference_in_changes_between_members_as_percent_of_their_mean_size": 5.6}, "TASK against HSE06": {"on_each_member's_sign": {"agree": 5, "disagree": 0}, "on_each_pair's_order": {"agree": 10, "disagree": 0}, "mean_difference": -0.608, "mean_absolute_difference_as_percent_of_the_mean_size": 15.2, "mean_absolute_difference_in_changes_between_members_as_percent_of_their_mean_size": 14.9}, "r²SCAN against HSE06": {"on_each_member's_sign": {"agree": 5, "disagree": 0}, "on_each_pair's_order": {"agree": 10, "disagree": 0}, "mean_difference": -0.846, "mean_absolute_difference_as_percent_of_the_mean_size": 21.1, "mean_absolute_difference_in_changes_between_members_as_percent_of_their_mean_size": 6.5}}}, {"quantity": "the level 0/−2 with the passivant, in eV over the valence edge of orthorhombic HfO₂", "methods_and_checks": ["Plane-wave PAW DFT, with waves that fade out about a cutoff of 510 eV and end at 561, the one k-point (¼, ¼, ¼) and 0.01 eV of Gaussian smearing. The meta-GGA r²SCAN and the screened hybrid HSE06 each relaxed all the atoms, at a fixed lattice. The learned potential PET-MAD proposed the forms. Each defect is in its lowest held charge, and a group such as OH is whole unless a note says otherwise. A layer's band edges are calculated apart, in the same functional on a k-mesh, and lined up by the potential at its inner atoms. They are the bulk material's, and lack a thin layer's confinement, though a monolayer's are those of the lone sheet. A crystal's have r²SCAN's shift from spin–orbit coupling, which nothing else has, and a glass's lie in the tails of its bands. Against 10 measured activation energies of H₂'s reaction with dangling bonds and of the H's loss, with zero-point terms, HSE06 was 0.35 eV off on average (16% of their size). That missed our marks, but beat predicting no change between like cases. The others' mean misses were: HISS 0.36 eV (17%), r²SCAN 0.39 eV (18%). At the Si and Ge of a channel, its barriers counted from H₂ in the gas were on average 0.33 eV too low (21%), and its energies to free an H atom 0.48 eV too high (18%). Some of the measured barriers count from H₂ dissolved in the oxide, which could move that first error by 0.1 eV (6%) either way. Those are all in Si, SiGe, SiC or SiO₂, and no other material's, passivant's or step's energy was checked. r²SCAN's anharmonic X–H stretches were on average 2.6% from 12 measured ones, some of them on free surfaces. That failed our check, as it did no better between like cases than predicting no change. Against 10 measured levels of dangling bonds at Si and SiC under SiO₂, HSE06 was 0.58 eV off on average (28% of the gap). That failed our check, as it did no better between like cases than predicting no change. On Si its +1/0 levels were on average 0.31 eV too low (28%), and its 0/−1 levels 0.13 eV too high (12%). On SiC those of a C adatom over a second-layer C, which may not be the measured centre, were 2.01 eV too high (62%). Against 46 measured levels of main-group defects in bulk crystals, placed in the middle of such stacks' channels, HSE06 gave a value for 43, and was 0.13 eV off on average (7% of the gap). That missed our marks, but beat predicting no change between like cases. Against 24 measured levels of transition metals placed likewise, HSE06 was 0.18 eV off on average (13% of the gap). That passed our check. Against 9 measured levels in insulators, which are less surely assigned, HSE06 gave a value for 7, and was 0.54 eV off on average (8% of the insulator's calculated gap), mostly too low. That missed our marks, but beat predicting no change between like cases. Against 36 measured valence offsets at insulators, HSE06 was 0.73 eV off on average (36% of their size), mostly too low. That missed our marks, but beat predicting no change between like cases. HSE06's isotropic hyperfine couplings were a median of 22% from 9 measured ones. That missed our marks, but beat predicting no change between like cases. For orthorhombic HfO₂(100) on amorphous SiO₂, the HSE06 barrier for holes from orthorhombic HfO₂ into amorphous SiO₂, as a mean over its interfaces, is 0.52 eV (52%) under the median of 2 laboratories' measurements."], "members": [{"member": "2 La in place of 2 Hf beside it", "note": "Bare: In HSE06 these atoms have left their sites in the clean stack, by up to 1.6 Å: in charge +1, Si169. The energies and levels of such a charge include that rearrangement. With the passivant: In HSE06's charge +2 the stack's own anions have bonded to each other (O98–O243), which takes two holes. A level that makes such a bond may be the stack's own, and the search reaches it beside only some defects.", "HSE06": 4.81, "HISS": 5.6, "TASK": 4.57, "r²SCAN": 3.98}, {"member": "2 N in place of 2 O beside it", "note": "Bare: In HSE06 these atoms have left their sites in the clean stack, by up to 1.6 Å: in charge +1, Si169. The energies and levels of such a charge include that rearrangement. With the passivant: In HSE06 the search found a lower electronic state for charge +4, whose energy is given without a relaxation of its own. With the passivant: In r²SCAN the search found a lower electronic state for charge +4, whose energy is given without a relaxation of its own. With the passivant: In HSE06's charge +1, 0 and −1 a neighbouring N has moved into the vacant site and left its own, which makes another defect. So a level between such a charge and another joins two different defects. With the passivant: In HSE06 these atoms have left their sites in the clean stack, by up to 2.5 Å: in charge +4, +3, +2, +1, 0 and −1, N263. The energies and levels of such a charge include that rearrangement. ", "HSE06": 5.25, "HISS": 6.09, "TASK": 4.63, "r²SCAN": 4.41}], "agreement": {"margin": 0.05, "HISS against HSE06": {"on_each_member's_sign": {"agree": 2, "disagree": 0}, "on_each_pair's_order": {"agree": 1, "disagree": 0}, "mean_difference": 0.815, "mean_absolute_difference_as_percent_of_the_mean_size": 16.2, "mean_absolute_difference_in_changes_between_members_as_percent_of_their_mean_size": 11.4}, "TASK against HSE06": {"on_each_member's_sign": {"agree": 2, "disagree": 0}, "on_each_pair's_order": {"agree": 1, "disagree": 0}, "mean_difference": -0.43, "mean_absolute_difference_as_percent_of_the_mean_size": 8.5, "mean_absolute_difference_in_changes_between_members_as_percent_of_their_mean_size": 86.4}, "r²SCAN against HSE06": {"on_each_member's_sign": {"agree": 2, "disagree": 0}, "on_each_pair's_order": {"agree": 1, "disagree": 0}, "mean_difference": -0.835, "mean_absolute_difference_as_percent_of_the_mean_size": 16.6, "mean_absolute_difference_in_changes_between_members_as_percent_of_their_mean_size": 2.3}}}, {"quantity": "the level −1/−2 with the passivant, in eV over the valence edge of orthorhombic HfO₂", "methods_and_checks": ["Plane-wave PAW DFT, with waves that fade out about a cutoff of 510 eV and end at 561, the one k-point (¼, ¼, ¼) and 0.01 eV of Gaussian smearing. The meta-GGA r²SCAN and the screened hybrid HSE06 each relaxed all the atoms, at a fixed lattice. The learned potential PET-MAD proposed the forms. Each defect is in its lowest held charge, and a group such as OH is whole unless a note says otherwise. A layer's band edges are calculated apart, in the same functional on a k-mesh, and lined up by the potential at its inner atoms. They are the bulk material's, and lack a thin layer's confinement, though a monolayer's are those of the lone sheet. A crystal's have r²SCAN's shift from spin–orbit coupling, which nothing else has, and a glass's lie in the tails of its bands. Against 10 measured activation energies of H₂'s reaction with dangling bonds and of the H's loss, with zero-point terms, HSE06 was 0.35 eV off on average (16% of their size). That missed our marks, but beat predicting no change between like cases. The others' mean misses were: HISS 0.36 eV (17%), r²SCAN 0.39 eV (18%). At the Si and Ge of a channel, its barriers counted from H₂ in the gas were on average 0.33 eV too low (21%), and its energies to free an H atom 0.48 eV too high (18%). Some of the measured barriers count from H₂ dissolved in the oxide, which could move that first error by 0.1 eV (6%) either way. Those are all in Si, SiGe, SiC or SiO₂, and no other material's, passivant's or step's energy was checked. r²SCAN's anharmonic X–H stretches were on average 2.6% from 12 measured ones, some of them on free surfaces. That failed our check, as it did no better between like cases than predicting no change. Against 10 measured levels of dangling bonds at Si and SiC under SiO₂, HSE06 was 0.58 eV off on average (28% of the gap). That failed our check, as it did no better between like cases than predicting no change. On Si its +1/0 levels were on average 0.31 eV too low (28%), and its 0/−1 levels 0.13 eV too high (12%). On SiC those of a C adatom over a second-layer C, which may not be the measured centre, were 2.01 eV too high (62%). Against 46 measured levels of main-group defects in bulk crystals, placed in the middle of such stacks' channels, HSE06 gave a value for 43, and was 0.13 eV off on average (7% of the gap). That missed our marks, but beat predicting no change between like cases. Against 24 measured levels of transition metals placed likewise, HSE06 was 0.18 eV off on average (13% of the gap). That passed our check. Against 9 measured levels in insulators, which are less surely assigned, HSE06 gave a value for 7, and was 0.54 eV off on average (8% of the insulator's calculated gap), mostly too low. That missed our marks, but beat predicting no change between like cases. Against 36 measured valence offsets at insulators, HSE06 was 0.73 eV off on average (36% of their size), mostly too low. That missed our marks, but beat predicting no change between like cases. HSE06's isotropic hyperfine couplings were a median of 22% from 9 measured ones. That missed our marks, but beat predicting no change between like cases. For orthorhombic HfO₂(100) on amorphous SiO₂, the HSE06 barrier for holes from orthorhombic HfO₂ into amorphous SiO₂, as a mean over its interfaces, is 0.52 eV (52%) under the median of 2 laboratories' measurements."], "members": [{"member": "2 La in place of 2 Hf beside it", "note": "In HSE06 these two charges are never the lowest together. Bare: In HSE06 these atoms have left their sites in the clean stack, by up to 1.6 Å: in charge +1, Si169. The energies and levels of such a charge include that rearrangement. With the passivant: In HSE06's charge +2 the stack's own anions have bonded to each other (O98–O243), which takes two holes. A level that makes such a bond may be the stack's own, and the search reaches it beside only some defects.", "HSE06": 4.71, "HISS": 5.54, "TASK": 4.61, "r²SCAN": 3.99}, {"member": "2 N in place of 2 O beside it", "note": "In HSE06 these two charges are never the lowest together. Bare: In HSE06 these atoms have left their sites in the clean stack, by up to 1.6 Å: in charge +1, Si169. The energies and levels of such a charge include that rearrangement. With the passivant: In HSE06 the search found a lower electronic state for charge +4, whose energy is given without a relaxation of its own. With the passivant: In r²SCAN the search found a lower electronic state for charge +4, whose energy is given without a relaxation of its own. With the passivant: In HSE06's charge +1, 0 and −1 a neighbouring N has moved into the vacant site and left its own, which makes another defect. So a level between such a charge and another joins two different defects. With the passivant: In HSE06 these atoms have left their sites in the clean stack, by up to 2.5 Å: in charge +4, +3, +2, +1, 0 and −1, N263. The energies and levels of such a charge include that rearrangement. ", "HSE06": 4.65, "HISS": 5.51, "TASK": 3.84, "r²SCAN": 3.9}], "agreement": {"margin": 0.05, "HISS against HSE06": {"on_each_member's_sign": {"agree": 2, "disagree": 0}, "on_each_pair's_order": {"agree": 0, "disagree": 0, "too_close_to_tell": 1}, "mean_difference": 0.845, "mean_absolute_difference_as_percent_of_the_mean_size": 18.1, "mean_absolute_difference_in_changes_between_members_as_percent_of_their_mean_size": 50.0}, "TASK against HSE06": {"on_each_member's_sign": {"agree": 2, "disagree": 0}, "on_each_pair's_order": {"agree": 1, "disagree": 0}, "mean_difference": -0.455, "mean_absolute_difference_as_percent_of_the_mean_size": 9.7, "mean_absolute_difference_in_changes_between_members_as_percent_of_their_mean_size": 1183.3}, "r²SCAN against HSE06": {"on_each_member's_sign": {"agree": 2, "disagree": 0}, "on_each_pair's_order": {"agree": 1, "disagree": 0}, "mean_difference": -0.735, "mean_absolute_difference_as_percent_of_the_mean_size": 15.7, "mean_absolute_difference_in_changes_between_members_as_percent_of_their_mean_size": 50.0}}}, {"quantity": "the level +3/+1 with the passivant, in eV over the valence edge of orthorhombic HfO₂", "methods_and_checks": ["Plane-wave PAW DFT, with waves that fade out about a cutoff of 510 eV and end at 561, the one k-point (¼, ¼, ¼) and 0.01 eV of Gaussian smearing. The meta-GGA r²SCAN and the screened hybrid HSE06 each relaxed all the atoms, at a fixed lattice. The learned potential PET-MAD proposed the forms. Each defect is in its lowest held charge, and a group such as OH is whole unless a note says otherwise. A layer's band edges are calculated apart, in the same functional on a k-mesh, and lined up by the potential at its inner atoms. They are the bulk material's, and lack a thin layer's confinement, though a monolayer's are those of the lone sheet. A crystal's have r²SCAN's shift from spin–orbit coupling, which nothing else has, and a glass's lie in the tails of its bands. Against 10 measured activation energies of H₂'s reaction with dangling bonds and of the H's loss, with zero-point terms, HSE06 was 0.35 eV off on average (16% of their size). That missed our marks, but beat predicting no change between like cases. The others' mean misses were: HISS 0.36 eV (17%), r²SCAN 0.39 eV (18%). At the Si and Ge of a channel, its barriers counted from H₂ in the gas were on average 0.33 eV too low (21%), and its energies to free an H atom 0.48 eV too high (18%). Some of the measured barriers count from H₂ dissolved in the oxide, which could move that first error by 0.1 eV (6%) either way. Those are all in Si, SiGe, SiC or SiO₂, and no other material's, passivant's or step's energy was checked. r²SCAN's anharmonic X–H stretches were on average 2.6% from 12 measured ones, some of them on free surfaces. That failed our check, as it did no better between like cases than predicting no change. Against 10 measured levels of dangling bonds at Si and SiC under SiO₂, HSE06 was 0.58 eV off on average (28% of the gap). That failed our check, as it did no better between like cases than predicting no change. On Si its +1/0 levels were on average 0.31 eV too low (28%), and its 0/−1 levels 0.13 eV too high (12%). On SiC those of a C adatom over a second-layer C, which may not be the measured centre, were 2.01 eV too high (62%). Against 46 measured levels of main-group defects in bulk crystals, placed in the middle of such stacks' channels, HSE06 gave a value for 43, and was 0.13 eV off on average (7% of the gap). That missed our marks, but beat predicting no change between like cases. Against 24 measured levels of transition metals placed likewise, HSE06 was 0.18 eV off on average (13% of the gap). That passed our check. Against 9 measured levels in insulators, which are less surely assigned, HSE06 gave a value for 7, and was 0.54 eV off on average (8% of the insulator's calculated gap), mostly too low. That missed our marks, but beat predicting no change between like cases. Against 36 measured valence offsets at insulators, HSE06 was 0.73 eV off on average (36% of their size), mostly too low. That missed our marks, but beat predicting no change between like cases. HSE06's isotropic hyperfine couplings were a median of 22% from 9 measured ones. That missed our marks, but beat predicting no change between like cases. For orthorhombic HfO₂(100) on amorphous SiO₂, the HSE06 barrier for holes from orthorhombic HfO₂ into amorphous SiO₂, as a mean over its interfaces, is 0.52 eV (52%) under the median of 2 laboratories' measurements."], "members": [{"member": "Cl", "note": "In HSE06's charge +3 the passivant has left the vacancy's neighbours, and bonds only to O243. That charge's energies and levels are those of the open vacancy with the passivant beside it. Bare: In HSE06 these atoms have left their sites in the clean stack, by up to 1.6 Å: in charge +1, Si169. The energies and levels of such a charge include that rearrangement. With the passivant: In HSE06 these atoms have left their sites in the clean stack, by up to 2.1 Å: in charge +2, +1 and 0, Si169; in charge −1, Si169, O213 and O254. The energies and levels of such a charge include that rearrangement.", "HSE06": 1.49, "HISS": 2.0, "TASK": 0.92, "r²SCAN": 0.64}, {"member": "H", "note": "In HSE06's charge +3 the passivant has left the vacancy's neighbours, and bonds only to O243. That charge's energies and levels are those of the open vacancy with the passivant beside it. In HSE06's charge +2 the passivant has left the vacancy's neighbours, and bonds only to O225. That charge's energies and levels are those of the open vacancy with the passivant beside it. In HSE06's charge 0 the passivant has left the vacancy's neighbours, and bonds only to O135. That charge's energies and levels are those of the open vacancy with the passivant beside it. Bare: In HSE06 these atoms have left their sites in the clean stack, by up to 1.6 Å: in charge +1, Si169. The energies and levels of such a charge include that rearrangement. With the passivant: In HSE06 these atoms have left their sites in the clean stack, by up to 2.0 Å: in charge −1, H262. The energies and levels of such a charge include that rearrangement.", "HSE06": 3.42, "HISS": 4.04, "TASK": 2.84, "r²SCAN": 2.58}], "agreement": {"margin": 0.05, "HISS against HSE06": {"on_each_member's_sign": {"agree": 2, "disagree": 0}, "on_each_pair's_order": {"agree": 1, "disagree": 0}, "mean_difference": 0.565, "mean_absolute_difference_as_percent_of_the_mean_size": 23.0, "mean_absolute_difference_in_changes_between_members_as_percent_of_their_mean_size": 5.7}, "TASK against HSE06": {"on_each_member's_sign": {"agree": 2, "disagree": 0}, "on_each_pair's_order": {"agree": 1, "disagree": 0}, "mean_difference": -0.575, "mean_absolute_difference_as_percent_of_the_mean_size": 23.4, "mean_absolute_difference_in_changes_between_members_as_percent_of_their_mean_size": 0.5}, "r²SCAN against HSE06": {"on_each_member's_sign": {"agree": 2, "disagree": 0}, "on_each_pair's_order": {"agree": 1, "disagree": 0}, "mean_difference": -0.845, "mean_absolute_difference_as_percent_of_the_mean_size": 34.4, "mean_absolute_difference_in_changes_between_members_as_percent_of_their_mean_size": 0.5}}}, {"quantity": "the level +1/−1 with the passivant, in eV over the valence edge of orthorhombic HfO₂", "methods_and_checks": ["Plane-wave PAW DFT, with waves that fade out about a cutoff of 510 eV and end at 561, the one k-point (¼, ¼, ¼) and 0.01 eV of Gaussian smearing. The meta-GGA r²SCAN and the screened hybrid HSE06 each relaxed all the atoms, at a fixed lattice. The learned potential PET-MAD proposed the forms. Each defect is in its lowest held charge, and a group such as OH is whole unless a note says otherwise. A layer's band edges are calculated apart, in the same functional on a k-mesh, and lined up by the potential at its inner atoms. They are the bulk material's, and lack a thin layer's confinement, though a monolayer's are those of the lone sheet. A crystal's have r²SCAN's shift from spin–orbit coupling, which nothing else has, and a glass's lie in the tails of its bands. Against 10 measured activation energies of H₂'s reaction with dangling bonds and of the H's loss, with zero-point terms, HSE06 was 0.35 eV off on average (16% of their size). That missed our marks, but beat predicting no change between like cases. The others' mean misses were: HISS 0.36 eV (17%), r²SCAN 0.39 eV (18%). At the Si and Ge of a channel, its barriers counted from H₂ in the gas were on average 0.33 eV too low (21%), and its energies to free an H atom 0.48 eV too high (18%). Some of the measured barriers count from H₂ dissolved in the oxide, which could move that first error by 0.1 eV (6%) either way. Those are all in Si, SiGe, SiC or SiO₂, and no other material's, passivant's or step's energy was checked. r²SCAN's anharmonic X–H stretches were on average 2.6% from 12 measured ones, some of them on free surfaces. That failed our check, as it did no better between like cases than predicting no change. Against 10 measured levels of dangling bonds at Si and SiC under SiO₂, HSE06 was 0.58 eV off on average (28% of the gap). That failed our check, as it did no better between like cases than predicting no change. On Si its +1/0 levels were on average 0.31 eV too low (28%), and its 0/−1 levels 0.13 eV too high (12%). On SiC those of a C adatom over a second-layer C, which may not be the measured centre, were 2.01 eV too high (62%). Against 46 measured levels of main-group defects in bulk crystals, placed in the middle of such stacks' channels, HSE06 gave a value for 43, and was 0.13 eV off on average (7% of the gap). That missed our marks, but beat predicting no change between like cases. Against 24 measured levels of transition metals placed likewise, HSE06 was 0.18 eV off on average (13% of the gap). That passed our check. Against 9 measured levels in insulators, which are less surely assigned, HSE06 gave a value for 7, and was 0.54 eV off on average (8% of the insulator's calculated gap), mostly too low. That missed our marks, but beat predicting no change between like cases. Against 36 measured valence offsets at insulators, HSE06 was 0.73 eV off on average (36% of their size), mostly too low. That missed our marks, but beat predicting no change between like cases. HSE06's isotropic hyperfine couplings were a median of 22% from 9 measured ones. That missed our marks, but beat predicting no change between like cases. For orthorhombic HfO₂(100) on amorphous SiO₂, the HSE06 barrier for holes from orthorhombic HfO₂ into amorphous SiO₂, as a mean over its interfaces, is 0.52 eV (52%) under the median of 2 laboratories' measurements."], "members": [{"member": "Cl", "note": "In HSE06's charge +3 the passivant has left the vacancy's neighbours, and bonds only to O243. That charge's energies and levels are those of the open vacancy with the passivant beside it. Bare: In HSE06 these atoms have left their sites in the clean stack, by up to 1.6 Å: in charge +1, Si169. The energies and levels of such a charge include that rearrangement. With the passivant: In HSE06 these atoms have left their sites in the clean stack, by up to 2.1 Å: in charge +2, +1 and 0, Si169; in charge −1, Si169, O213 and O254. The energies and levels of such a charge include that rearrangement.", "HSE06": 4.4, "HISS": 5.17, "TASK": 3.92, "r²SCAN": 3.52}, {"member": "H", "note": "In HSE06's charge +3 the passivant has left the vacancy's neighbours, and bonds only to O243. That charge's energies and levels are those of the open vacancy with the passivant beside it. In HSE06's charge +2 the passivant has left the vacancy's neighbours, and bonds only to O225. That charge's energies and levels are those of the open vacancy with the passivant beside it. In HSE06's charge 0 the passivant has left the vacancy's neighbours, and bonds only to O135. That charge's energies and levels are those of the open vacancy with the passivant beside it. Bare: In HSE06 these atoms have left their sites in the clean stack, by up to 1.6 Å: in charge +1, Si169. The energies and levels of such a charge include that rearrangement. With the passivant: In HSE06 these atoms have left their sites in the clean stack, by up to 2.0 Å: in charge −1, H262. The energies and levels of such a charge include that rearrangement.", "HSE06": 4.22, "HISS": 4.95, "TASK": 3.79, "r²SCAN": 3.37}], "agreement": {"margin": 0.05, "HISS against HSE06": {"on_each_member's_sign": {"agree": 2, "disagree": 0}, "on_each_pair's_order": {"agree": 1, "disagree": 0}, "mean_difference": 0.75, "mean_absolute_difference_as_percent_of_the_mean_size": 17.4, "mean_absolute_difference_in_changes_between_members_as_percent_of_their_mean_size": 22.2}, "TASK against HSE06": {"on_each_member's_sign": {"agree": 2, "disagree": 0}, "on_each_pair's_order": {"agree": 1, "disagree": 0}, "mean_difference": -0.455, "mean_absolute_difference_as_percent_of_the_mean_size": 10.6, "mean_absolute_difference_in_changes_between_members_as_percent_of_their_mean_size": 27.8}, "r²SCAN against HSE06": {"on_each_member's_sign": {"agree": 2, "disagree": 0}, "on_each_pair's_order": {"agree": 1, "disagree": 0}, "mean_difference": -0.865, "mean_absolute_difference_as_percent_of_the_mean_size": 20.1, "mean_absolute_difference_in_changes_between_members_as_percent_of_their_mean_size": 16.7}}}, {"quantity": "the level +5/+4 with the passivant, in eV over the valence edge of orthorhombic HfO₂", "methods_and_checks": ["Plane-wave PAW DFT, with waves that fade out about a cutoff of 510 eV and end at 561, the one k-point (¼, ¼, ¼) and 0.01 eV of Gaussian smearing. The meta-GGA r²SCAN and the screened hybrid HSE06 each relaxed all the atoms, at a fixed lattice. The learned potential PET-MAD proposed the forms. Each defect is in its lowest held charge, and a group such as OH is whole unless a note says otherwise. A layer's band edges are calculated apart, in the same functional on a k-mesh, and lined up by the potential at its inner atoms. They are the bulk material's, and lack a thin layer's confinement, though a monolayer's are those of the lone sheet. A crystal's have r²SCAN's shift from spin–orbit coupling, which nothing else has, and a glass's lie in the tails of its bands. Against 10 measured activation energies of H₂'s reaction with dangling bonds and of the H's loss, with zero-point terms, HSE06 was 0.35 eV off on average (16% of their size). That missed our marks, but beat predicting no change between like cases. The others' mean misses were: HISS 0.36 eV (17%), r²SCAN 0.39 eV (18%). At the Si and Ge of a channel, its barriers counted from H₂ in the gas were on average 0.33 eV too low (21%), and its energies to free an H atom 0.48 eV too high (18%). Some of the measured barriers count from H₂ dissolved in the oxide, which could move that first error by 0.1 eV (6%) either way. Those are all in Si, SiGe, SiC or SiO₂, and no other material's, passivant's or step's energy was checked. r²SCAN's anharmonic X–H stretches were on average 2.6% from 12 measured ones, some of them on free surfaces. That failed our check, as it did no better between like cases than predicting no change. Against 10 measured levels of dangling bonds at Si and SiC under SiO₂, HSE06 was 0.58 eV off on average (28% of the gap). That failed our check, as it did no better between like cases than predicting no change. On Si its +1/0 levels were on average 0.31 eV too low (28%), and its 0/−1 levels 0.13 eV too high (12%). On SiC those of a C adatom over a second-layer C, which may not be the measured centre, were 2.01 eV too high (62%). Against 46 measured levels of main-group defects in bulk crystals, placed in the middle of such stacks' channels, HSE06 gave a value for 43, and was 0.13 eV off on average (7% of the gap). That missed our marks, but beat predicting no change between like cases. Against 24 measured levels of transition metals placed likewise, HSE06 was 0.18 eV off on average (13% of the gap). That passed our check. Against 9 measured levels in insulators, which are less surely assigned, HSE06 gave a value for 7, and was 0.54 eV off on average (8% of the insulator's calculated gap), mostly too low. That missed our marks, but beat predicting no change between like cases. Against 36 measured valence offsets at insulators, HSE06 was 0.73 eV off on average (36% of their size), mostly too low. That missed our marks, but beat predicting no change between like cases. HSE06's isotropic hyperfine couplings were a median of 22% from 9 measured ones. That missed our marks, but beat predicting no change between like cases. For orthorhombic HfO₂(100) on amorphous SiO₂, the HSE06 barrier for holes from orthorhombic HfO₂ into amorphous SiO₂, as a mean over its interfaces, is 0.52 eV (52%) under the median of 2 laboratories' measurements."], "members": [{"member": "N", "note": "In HSE06 these two charges are never the lowest together. In HSE06's charge +5, +4 and +3 the passivated vacancy has moved or spread, by the test that the bare one has. Such a charge's energies and levels include that rearrangement. Bare: In HSE06 these atoms have left their sites in the clean stack, by up to 1.6 Å: in charge +1, Si169. The energies and levels of such a charge include that rearrangement. With the passivant: In HSE06 these atoms have left their sites in the clean stack, by up to 2.6 Å: in charge +5 and +4, Si177, O225 and O244; in charge +3, +2 and +1, O225. The energies and levels of such a charge include that rearrangement. ", "HSE06": 2.31, "HISS": 2.73, "TASK": 1.93, "r²SCAN": 1.54}, {"member": "NH", "note": "In HSE06's charge +6 the group has come apart, as H263 has left it. In HSE06's charge +6 the passivant has left the vacancy's neighbours, and bonds only to O225. The vacancy has itself moved or spread, so that charge's energies and levels include a rearrangement, which the bare defect's may lack. In HSE06's charge +5 the group has come apart, as H263 has left it. In HSE06's charge +5 the passivant has left the vacancy's neighbours, and bonds only to O225. The vacancy has itself moved or spread, so that charge's energies and levels include a rearrangement, which the bare defect's may lack. In HSE06's charge +4 the group has come apart, as H263 has left it. Bare: In HSE06 these atoms have left their sites in the clean stack, by up to 1.6 Å: in charge +1, Si169. The energies and levels of such a charge include that rearrangement. With the passivant: In HSE06 these atoms have left their sites in the clean stack, by up to 3.0 Å: in charge +6 and +5, O225 and O243; in charge +4, +3 and +2, O225. The energies and levels of such a charge include that rearrangement. With the passivant: In charge +6 the atoms ended in different forms in HSE06 and r²SCAN, so part of their difference is one of structure. ", "HSE06": 1.67, "HISS": 2.05, "TASK": 1.24, "r²SCAN": 0.83}], "agreement": {"margin": 0.05, "HISS against HSE06": {"on_each_member's_sign": {"agree": 2, "disagree": 0}, "on_each_pair's_order": {"agree": 1, "disagree": 0}, "mean_difference": 0.4, "mean_absolute_difference_as_percent_of_the_mean_size": 20.1, "mean_absolute_difference_in_changes_between_members_as_percent_of_their_mean_size": 6.3}, "TASK against HSE06": {"on_each_member's_sign": {"agree": 2, "disagree": 0}, "on_each_pair's_order": {"agree": 1, "disagree": 0}, "mean_difference": -0.405, "mean_absolute_difference_as_percent_of_the_mean_size": 20.4, "mean_absolute_difference_in_changes_between_members_as_percent_of_their_mean_size": 7.8}, "r²SCAN against HSE06": {"on_each_member's_sign": {"agree": 2, "disagree": 0}, "on_each_pair's_order": {"agree": 1, "disagree": 0}, "mean_difference": -0.805, "mean_absolute_difference_as_percent_of_the_mean_size": 40.5, "mean_absolute_difference_in_changes_between_members_as_percent_of_their_mean_size": 10.9}}}]}